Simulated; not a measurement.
{"material": "Tl(0001) on Mo-ended Mo₃Si(001) (A15 structure)", "family": "metal films on silicides and a germanide", "design": {"metal": "Tl(0001)", "substrate": "Mo3Si(001):Mo"}, "interface": "Tl(0001) on Mo-ended Mo₃Si(001) (A15 structure)", "metal_structure": "hcp", "model": "A clean film on a clean face, at 0 K. It is strained to a common cell with at least six of its atoms to a layer, and never to a smaller one or a multiple of that, even where the two lattices match, so it usually meets the face at many different sites. The work of adhesion is the work to part them, or twice the metal's surface energy if that is less. The contact angle follows from it by the Young–Dupré equation.", "method": "r²SCAN+rVV10 with PAW at 450 eV, in the DFT code. The learned potential PET-MAD searched for the face's reconstruction and the film's placing, and DFT relaxed the lowest that it found, with the ceramic's lower half held and the film's outer layers rigid. There is no dipole correction. Each material's crystal and surface energy, and an insulator's band edges, were calculated once beforehand, and aren't among this design's timed runs.", "check_against_measurements": {"summary": "No measurement of wetting was found for these crystals, so the values are unchecked. On insulating oxides and halides, the same method's changes were 0.73 J/m² off, against 0.84 for predicting none.", "properties": {}}, "known_limit": "The work to part is the strained film's, while the metal's surface energy is the unstrained one. The contact angle, the cap on the work of adhesion and any interface energy therefore mix the two, and may be biased where the strain changes the film's area by over 5%, as it does in this cell. The size of that bias wasn't calculated.", "warnings": ["This face's ending names its highest atoms, or an ionic crystal's highest cation, which needn't make up its whole outer plane."], "caution": "Some of these results are doubtful; see the notes after them.", "work_of_adhesion_J_per_m2": 0.94, "work_to_part_J_per_m2": 2.03, "work_to_part_before_sides_relax_J_per_m2": 2.28, "work_to_part_by_PET_MAD_J_per_m2": 1.56, "given_back_as_sides_relax_J_per_m2": {"film": 0.2, "ceramic": 0.06}, "contact_angle_degrees": 0, "metal_surface_energy_J_per_m2": 0.47, "ceramic_surface_energy_mean_of_both_faces_J_per_m2": 3.13, "first_layer_above_highest_ceramic_atom_angstrom": 1.84, "first_layer_to_nearest_ceramic_atom": {"Tl–Mo": {"least_angstrom": 2.85, "mean_angstrom": 2.92, "film_atoms": 12, "film_atoms_near_the_least": 12, "near_means_within_angstrom": 0.35}, "Tl–Si": {"least_angstrom": 2.92, "mean_angstrom": 3.63, "film_atoms": 12, "film_atoms_near_the_least": 4, "near_means_within_angstrom": 0.35}}, "in_the_top_angstrom_of_a_cell_of_the_bare_face": "1 Mo and 1 Si", "area_angstrom2": 118.8, "film_principal_strains": [-0.0122, -0.0495], "angle_as_laid_between_film_shortest_in_plane_bond_and_face_shortest_repeat_degrees": 14.0, "k_mesh": [4, 2, 1], "crystals": ["Mo₃Si is indexed in Pm-3n, with a = 4.874 Å, as DFT relaxed it. It started from the Crystallography Open Database's entry 1539541, which PET-MAD relaxed first."], "structure_relaxed_by_PET_MAD": {"cell_angstrom": [[4.874, 4.874, 0.0], [-9.748, 14.622, 0.0], [0.0, 0.0, 30.162]], "elements": ["Mo", "Mo", "Mo", "Mo", "Mo", "Mo", "Mo", "Mo", "Mo", "Mo", "Si", "Si", "Si", "Si", "Si", "Mo", "Mo", "Mo", "Mo", "Mo", "Mo", "Mo", "Mo", "Mo", "Mo", "Mo", "Mo", "Mo", "Mo", "Mo", "Si", "Si", "Si", "Si", "Si", "Mo", "Mo", "Mo", "Mo", "Mo", "Mo", "Mo", "Mo", "Mo", "Mo", "Mo", "Mo", "Mo", "Mo", "Mo", "Si", "Si", "Si", "Si", "Si", "Mo", "Mo", "Mo", "Mo", "Mo", "Mo", "Mo", "Mo", "Mo", "Mo", "Mo", "Mo", "Mo", "Mo", "Mo", "Si", "Si", "Si", "Si", "Si", "Mo", "Mo", "Mo", "Mo", "Mo", "Tl", "Tl", "Tl", "Tl", "Tl", "Tl", "Tl", "Tl", "Tl", "Tl", "Tl", "Tl", "Tl", "Tl", "Tl", "Tl", "Tl", "Tl", "Tl", "Tl", "Tl", "Tl", "Tl", "Tl", "Tl", "Tl", "Tl", "Tl", "Tl", "Tl", "Tl", "Tl", "Tl", "Tl", "Tl", "Tl", "Tl", "Tl", "Tl", "Tl", "Tl", "Tl", "Tl", "Tl", "Tl", "Tl", "Tl", "Tl"], "positions_angstrom": [[-3.638, 9.747, 5.65], [-3.638, 14.621, 5.65], [-8.512, 14.621, 5.65], [1.236, 4.873, 5.65], [1.236, 9.747, 5.65], [-1.237, 9.749, 5.65], [-6.111, 9.749, 5.65], [-6.111, 14.623, 5.65], [3.637, 4.875, 5.65], [-1.237, 4.875, 5.65], [-2.438, 12.185, 5.5], [-7.312, 12.185, 5.5], [2.436, 2.437, 5.5], [2.436, 7.311, 5.5], [-2.438, 7.311, 5.5], [-4.874, 12.185, 6.526], [-4.874, 17.059, 6.526], [-0.0, 2.437, 6.526], [-0.0, 7.311, 6.526], [-0.0, 12.185, 6.526], [-2.437, 13.396, 7.917], [-7.311, 13.396, 7.917], [2.437, 3.648, 7.917], [2.437, 8.522, 7.917], [-2.437, 8.522, 7.917], [-2.438, 10.974, 7.917], [-7.312, 10.974, 7.917], [-7.312, 15.848, 7.917], [2.437, 6.1, 7.917], [-2.438, 6.1, 7.917], [-4.874, 9.748, 7.918], [-4.874, 14.622, 7.918], [4.874, 4.874, 7.918], [-0.0, 4.874, 7.918], [-0.0, 9.748, 7.918], [-4.874, 12.185, 9.074], [-4.874, 17.059, 9.074], [0.0, 2.437, 9.074], [-0.0, 7.311, 9.074], [-4.874, 7.311, 9.074], [-3.661, 9.744, 10.342], [-3.656, 14.625, 10.334], [-8.532, 14.621, 10.352], [1.215, 4.874, 10.335], [1.216, 9.745, 10.351], [-1.218, 9.746, 10.336], [-6.088, 9.752, 10.344], [-6.091, 14.622, 10.353], [3.657, 4.871, 10.335], [-1.218, 4.872, 10.348], [-2.436, 12.188, 10.329], [-7.309, 12.191, 10.36], [2.439, 2.432, 10.355], [2.439, 7.317, 10.356], [-2.435, 7.31, 10.354], [-4.87, 12.184, 11.567], [-4.871, 17.06, 11.57], [0.003, 2.434, 11.568], [-0.0, 7.306, 11.564], [0.004, 12.184, 11.564], [-2.421, 13.414, 12.692], [-7.308, 13.419, 12.761], [2.437, 3.668, 12.712], [-2.428, 3.663, 12.763], [-2.448, 8.546, 12.73], [-2.441, 10.952, 12.694], [-2.417, 15.815, 12.741], [-7.318, 15.818, 12.765], [2.436, 6.067, 12.722], [-2.438, 6.065, 12.751], [-4.87, 9.75, 12.84], [-4.855, 14.625, 12.764], [-0.008, 0.001, 12.795], [0.005, 4.867, 12.798], [-0.009, 9.745, 12.775], [-4.88, 12.19, 13.946], [-4.955, 17.064, 13.938], [-0.031, 2.431, 13.948], [0.106, 7.287, 13.931], [-4.89, 7.304, 13.934], [-2.191, 7.323, 15.565], [-0.442, 4.66, 15.948], [-9.302, 14.784, 15.879], [-5.884, 14.689, 15.584], [-4.802, 11.375, 16.753], [-4.873, 8.021, 16.761], [1.066, 9.522, 15.683], [2.422, 6.551, 15.73], [-7.343, 17.649, 15.636], [-2.722, 16.95, 15.663], [-2.712, 13.846, 15.594], [-2.109, 10.448, 15.548], [-1.05, 8.835, 18.351], [-0.081, 5.711, 19.066], [-8.996, 17.063, 18.767], [-5.724, 16.406, 18.283], [-5.03, 13.265, 19.207], [-4.165, 9.67, 19.331], [-3.346, 6.28, 19.037], [2.356, 8.062, 18.744], [-6.613, 19.512, 18.801], [-8.192, 13.832, 18.923], [-2.543, 15.411, 18.749], [-1.902, 12.056, 19.114], [-1.552, 7.119, 21.904], [-0.74, 3.869, 21.904], [-9.675, 15.242, 21.904], [-6.426, 14.43, 21.904], [-5.614, 11.181, 21.904], [-4.801, 7.931, 21.904], [0.885, 9.556, 21.904], [1.698, 6.306, 21.904], [-7.238, 17.679, 21.904], [-3.989, 16.867, 21.904], [-3.176, 13.618, 21.904], [-2.364, 10.368, 21.904], [-1.01, 9.014, 24.662], [-0.198, 5.765, 24.662], [-9.134, 17.138, 24.662], [-5.884, 16.326, 24.662], [-5.072, 13.076, 24.662], [-4.26, 9.827, 24.662], [-3.447, 6.577, 24.662], [2.239, 8.202, 24.662], [-6.697, 19.575, 24.662], [-8.321, 13.888, 24.662], [-2.635, 15.513, 24.662], [-1.823, 12.264, 24.662]]}, "structure_relaxed_by_DFT": {"cell_angstrom": [[4.874, 4.874, 0.0], [-9.748, 14.622, 0.0], [0.0, 0.0, 30.162]], "elements": ["Mo", "Mo", "Mo", "Mo", "Mo", "Mo", "Mo", "Mo", "Mo", "Mo", "Si", "Si", "Si", "Si", "Si", "Mo", "Mo", "Mo", "Mo", "Mo", "Mo", "Mo", "Mo", "Mo", "Mo", "Mo", "Mo", "Mo", "Mo", "Mo", "Si", "Si", "Si", "Si", "Si", "Mo", "Mo", "Mo", "Mo", "Mo", "Mo", "Mo", "Mo", "Mo", "Mo", "Mo", "Mo", "Mo", "Mo", "Mo", "Si", "Si", "Si", "Si", "Si", "Mo", "Mo", "Mo", "Mo", "Mo", "Mo", "Mo", "Mo", "Mo", "Mo", "Mo", "Mo", "Mo", "Mo", "Mo", "Si", "Si", "Si", "Si", "Si", "Mo", "Mo", "Mo", "Mo", "Mo", "Tl", "Tl", "Tl", "Tl", "Tl", "Tl", "Tl", "Tl", "Tl", "Tl", "Tl", "Tl", "Tl", "Tl", "Tl", "Tl", "Tl", "Tl", "Tl", "Tl", "Tl", "Tl", "Tl", "Tl", "Tl", "Tl", "Tl", "Tl", "Tl", "Tl", "Tl", "Tl", "Tl", "Tl", "Tl", "Tl", "Tl", "Tl", "Tl", "Tl", "Tl", "Tl", "Tl", "Tl", "Tl", "Tl", "Tl", "Tl"], "positions_angstrom": [[-3.638, 9.747, 5.65], [-3.638, 14.621, 5.65], [-8.512, 14.621, 5.65], [1.236, 4.873, 5.65], [1.236, 9.747, 5.65], [-1.237, 9.749, 5.65], [-6.111, 9.749, 5.65], [-6.111, 14.623, 5.65], [3.637, 4.875, 5.65], [-1.237, 4.875, 5.65], [-2.438, 12.185, 5.5], [-7.312, 12.185, 5.5], [2.436, 2.437, 5.5], [2.436, 7.311, 5.5], [-2.438, 7.311, 5.5], [-4.874, 12.185, 6.526], [-4.874, 17.059, 6.526], [-0.0, 2.437, 6.526], [-0.0, 7.311, 6.526], [-0.0, 12.185, 6.526], [-2.437, 13.396, 7.917], [-7.311, 13.396, 7.917], [2.437, 3.648, 7.917], [2.437, 8.522, 7.917], [-2.437, 8.522, 7.917], [-2.438, 10.974, 7.917], [-7.312, 10.974, 7.917], [-7.312, 15.848, 7.917], [2.437, 6.1, 7.917], [-2.438, 6.1, 7.917], [-4.874, 9.748, 7.918], [-4.874, 14.622, 7.918], [4.874, 4.874, 7.918], [-0.0, 4.874, 7.918], [-0.0, 9.748, 7.918], [-4.874, 12.185, 9.074], [-4.874, 17.059, 9.074], [0.0, 2.437, 9.074], [0.0, 7.311, 9.074], [-4.874, 7.311, 9.074], [-3.665, 9.745, 10.357], [-3.656, 14.622, 10.348], [-8.532, 14.624, 10.361], [1.213, 4.873, 10.339], [1.215, 9.746, 10.363], [-1.216, 9.746, 10.347], [-6.081, 9.75, 10.358], [-6.088, 14.625, 10.365], [3.662, 4.874, 10.338], [-1.215, 4.872, 10.36], [-2.436, 12.183, 10.314], [-7.311, 12.188, 10.35], [2.439, 2.435, 10.336], [2.436, 7.312, 10.335], [-2.434, 7.307, 10.346], [-4.874, 12.184, 11.56], [-4.872, 17.061, 11.568], [0.001, 2.438, 11.57], [-0.001, 7.308, 11.568], [0.006, 12.185, 11.553], [-2.426, 13.402, 12.69], [-7.304, 13.423, 12.758], [2.439, 3.673, 12.706], [-2.428, 3.656, 12.749], [-2.447, 8.542, 12.743], [-2.439, 10.961, 12.693], [-2.427, 15.824, 12.747], [-7.319, 15.84, 12.749], [2.44, 6.078, 12.704], [-2.444, 6.072, 12.757], [-4.872, 9.749, 12.918], [-4.846, 14.639, 12.797], [-0.013, -0.004, 12.813], [0.014, 4.874, 12.817], [-0.022, 9.727, 12.804], [-4.879, 12.235, 13.914], [-4.924, 17.078, 13.922], [-0.004, 2.436, 13.928], [0.052, 7.284, 13.923], [-4.865, 7.259, 13.904], [-2.25, 7.387, 15.6], [-0.533, 4.698, 15.746], [-9.25, 14.762, 15.68], [-5.997, 14.791, 15.509], [-4.699, 11.402, 16.673], [-5.009, 8.223, 16.61], [1.129, 9.551, 15.526], [2.421, 6.591, 15.637], [-7.338, 17.735, 15.63], [-2.624, 16.967, 15.618], [-2.89, 13.938, 15.521], [-1.988, 10.453, 15.52], [-1.014, 8.866, 18.332], [-0.132, 5.716, 18.892], [-9.103, 17.048, 18.633], [-5.822, 16.363, 18.463], [-5.079, 13.259, 19.063], [-4.175, 9.652, 19.214], [-3.372, 6.343, 18.824], [2.298, 8.098, 18.666], [-6.712, 19.515, 18.446], [-8.271, 13.808, 18.719], [-2.571, 15.452, 18.65], [-1.917, 12.058, 18.964], [-1.56, 7.107, 21.716], [-0.748, 3.858, 21.716], [-9.684, 15.231, 21.716], [-6.434, 14.418, 21.716], [-5.622, 11.169, 21.716], [-4.81, 7.92, 21.716], [0.877, 9.544, 21.716], [1.689, 6.295, 21.716], [-7.247, 17.668, 21.716], [-3.997, 16.856, 21.716], [-3.185, 13.606, 21.716], [-2.373, 10.357, 21.716], [-1.019, 9.003, 24.474], [-0.206, 5.753, 24.474], [-9.142, 17.126, 24.474], [-5.893, 16.314, 24.474], [-5.08, 13.065, 24.474], [-4.268, 9.815, 24.474], [-3.456, 6.566, 24.474], [2.231, 8.19, 24.474], [-6.705, 19.563, 24.474], [-8.33, 13.877, 24.474], [-2.644, 15.502, 24.474], [-1.831, 12.252, 24.474]]}, "work_of_adhesion_is_capped": "The calculated work to part is larger than the metal's own work of cohesion, so the work of adhesion is the latter. The work to part is the interface's, and a margin of under about 0.1 J/m² doesn't settle which would break first.", "notes_on_the_results": {"warnings": ["The first layer's atoms have moved sideways against one another by 0.6 Å in rms, so that layer has turned or rearranged under the rest of the film, and the results are for that structure. In PET-MAD this placing takes 1.56 J/m² to part, against a median of 1.54 for all 16."]}, "run_times": ["search of a film's placings with PET-MAD (128 atoms): 145 s on 16 vCPUs (AMD EPYC).", "r²SCAN+rVV10 relaxation of a slab, 5 runs (48 to 128 atoms): 66 to 807 s each on 16 vCPUs (AMD EPYC, Intel Xeon)."]}